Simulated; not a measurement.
{"formula": "NiGaIO6", "space_group": "P-31c", "property": "orbital make-up of the electronic states", "method": {"name": "r²SCAN, with Löwdin's projections of the states", "program": "our DFT code", "known_error": "In our tests on 61 crystals, our DFT code and VASP agreed within 0.05 eV on a centre and 1 point on a share nine times in ten, but another choice of orbitals often changes a share by 10 to 60% of itself, and typically moves a centre by 0.1 eV, or by 0.3 for an early metal's d and 0.7 for a metal's p."}, "notes": ["Our DFT code projects the states on free atoms' orbitals, made orthogonal by Löwdin's method, and our own script averages over energy, so counts and shares are approximate.", "A shell's centre is the mean energy of the middle 80% of its filled states, over all its element's atoms, and its marks are the means around their 10% and 90% points. Its count includes its share of the bonds, so a formally empty shell has one too.", "What a shell has below the lowest energy that is counted, as in the 2s bands of N, O and F, is left out, so its count can be short.", "Energies are from the valence-band top, and states are counted down to −12 eV, or −17 for Ga 4s. A shell may have gaps between its marks, so its centre is a mean and needn't be a level. Weight in a distant band can pull a mark far out, and the centre too.", "The shares of the highest filled and the lowest empty state are means over any states that are degenerate with them. Those within 0.3 eV can differ, since a flatter band nearby can outweigh that state.", "These states are calculated without spin–orbit coupling, which would split I 5p.", "The remaining notes are on the crystal's structure and ground state.", "r²SCAN can choose the wrong magnetic order, or give one to a crystal that really has none."], "caution": "Some of these results are doubtful; see the notes after them.", "structure": {"cell": {"a": 5.005, "c": 8.828}, "sites": [["Ni", "2b", 0, 0, 0], ["Ga", "2c", "1/3", "2/3", 0.25], ["I", "2d", "2/3", "1/3", 0.25], ["O", "12i", 0.0128, 0.3588, 0.6319]], "relaxed_in": "r²SCAN", "starting_structure": "a calculated one from the Alexandria database"}, "values": {"filled_shells": {"Ni 3d": {"electrons_per_atom": 8.2, "centre_eV": -1.43, "lower_mark_eV": -4.0, "upper_mark_eV": -0.3}, "Ga 4s": {"electrons_per_atom": 0.5, "centre_eV": -6.61, "lower_mark_eV": -9.7, "upper_mark_eV": -5.2}, "Ga 4p": {"electrons_per_atom": 0.7, "centre_eV": -4.67, "lower_mark_eV": -7.3, "upper_mark_eV": -2.4}, "I 5p": {"electrons_per_atom": 1.5, "centre_eV": -6.82, "lower_mark_eV": -7.3, "upper_mark_eV": -4.6}, "O 2p": {"electrons_per_atom": 4.9, "centre_eV": -3.22, "lower_mark_eV": -6.9, "upper_mark_eV": -0.9}}, "shares_within_0.3_eV_of_the_valence_band_top_percent": {"Ni 3d": 60, "O 2p": 39, "the rest": 1}, "shares_within_0.3_eV_of_the_conduction_band_bottom_percent": {"O 2p": 38, "Ga 4s": 7, "Ni 3d": 1, "the rest": 54}, "shares_of_the_highest_filled_state_percent": {"Ni 3d": 50, "O 2p": 49, "the rest": 1}, "shares_of_the_lowest_empty_state_percent": {"O 2p": 33, "Ga 4s": 8, "the rest": 58}}, "ground_state": {"method": "r²SCAN", "program": "our DFT code", "energy_above_hull_meV_per_atom": 30, "magnetic_order": "antiferromagnetic"}, "notes_on_the_results": {"notes": ["The rest of the states lies in shells that aren't named, such as most elements' outer s, or in no orbital, as between the atoms. At the conduction-band bottom it is so large that the named shells are a poor description. Most metals' empty p shells aren't projected on, so their neighbours' counts and shares take in part of that weight.", "The remaining notes are on the crystal's structure and ground state.", "Without a U, the gap in r²SCAN of a compound with moments on an open d shell can be several times too narrow."]}, "run_times": {"this_property": ["Our DFT code, r²SCAN single point with density of states (18 atoms, 108 k-points, 1,183-point k-mesh for the density of states, spin-polarised): 69 s on 16 vCPUs (Intel Xeon)."]}}